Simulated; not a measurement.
{"formula": "NaLiMnTe2", "space_group": "P3m1", "property": "Bader charges", "method": {"name": "r²SCAN+rVV10, with Bader's analysis of the density", "program": "our DFT code", "known_error": "In our tests on over 100 crystals, our DFT code's and VASP's mean charges of an element differed by 0.01 e in the median, and by about 0.3 e at most, in perchlorates, where our DFT code's match a calculation with all the electrons."}, "notes": ["Sites are numbered by element in the order of the structure's list, and are given only where an element's atoms differ by 0.05 e or more.", "A Bader charge is not an oxidation state: in a salt it's usually smaller, and in an alloy it also counts how the atoms share the space.", "Our own script averages the atoms' charges, and gives any maximum of the density on a bond between two like atoms of a non-metal or metalloid to those atoms.", "The values leave out spin–orbit coupling.", "The remaining notes are on the crystal's structure and ground state.", "A non-collinear magnetic order, of which none was calculated, may be lower.", "Without a U, the gap in r²SCAN+rVV10 of a compound with moments on an open d shell can be several times too narrow.", "With spin–orbit coupling a gap in r²SCAN+rVV10 is usually too narrow, so it needn't be nearer the real one than the gap without.", "r²SCAN+rVV10 can choose the wrong magnetic order, or give one to a crystal that really has none."], "values": {"mean_charges_e": {"Na": 0.85, "Li": 0.87, "Mn": 0.94, "Te": -1.33}, "charges_of_unlike_sites_e": {"Te1": -1.21, "Te2": -1.45}, "mean_basin_volumes_Å3": {"Na": 10.2, "Li": 3.8, "Mn": 17.2, "Te": 50.9}}, "structure": {"cell": {"a": 4.523, "c": 7.513}, "sites": [["Na", "1a", 0, 0, 0], ["Li", "1b", "1/3", "2/3", 0.3365], ["Mn", "1c", "2/3", "1/3", 0.5923], ["Te", "1b", "1/3", "2/3", 0.7204], ["Te", "1c", "2/3", "1/3", 0.2347]], "relaxed_in": "r²SCAN+rVV10", "starting_structure": "a calculated one, made by putting other elements into a structure from the Materials Project or the Crystallography Open Database and relaxing it with the learned potential PET-OMat"}, "ground_state": {"method": "r²SCAN+rVV10", "program": "our DFT code", "energy_above_hull_meV_per_atom": 0, "magnetic_order": "antiferromagnetic"}, "run_times": {"this_property": ["Our DFT code, r²SCAN+rVV10 single point with Bader charges (10 atoms, 144 k-points, spin-polarised): 41 s on 16 vCPUs (Intel Xeon)."]}}